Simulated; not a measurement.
{"property": "adsorption energy", "adsorbate": "AlCl3", "adsorbate_name": "aluminium trichloride", "adsorbate_formula": "AlCl3", "surface": "θ-TaN(0001), with a full layer of NH in the places of the next N", "series": ["Adsorption of the methylaluminium chlorides on θ-TaN(0001), with a full layer of NH in the places of the next N, changing the number of Cl", "Adsorption of compounds of Al on θ-TaN(0001), with a full layer of NH in the places of the next N, changing the ligands", "Adsorption of AlCl3 on NHx-ended nitrides, changing the nitride"], "definition": "The energy of the slab with one adsorbate, less those of the relaxed clean slab and the free adsorbate, so that a negative one means binding. It has no zero-point, thermal or spin–orbit term.", "method": "Plane-wave PAW DFT, with a dipole correction and Gaussian smearing of 0.2 eV, extrapolated to none. r²SCAN+rVV10 relaxed the slabs at a cutoff of 570 eV with a shifted 2×2 mesh, and their energies are single points with a shifted 3×3 mesh. rev-vdW-DF2 and vdW-DF2 each relaxed the lowest structure and its references again, with no search of its own (so a looser form may be lower in it) and with the slab scaled to its own lattice, at 510 eV (570 for vdW-DF2). The free adsorbate is in a box, at Γ with 0.01 eV of smearing. The DFT code's cutoffs are the middle of a smooth edge, and its single points have its search for lower electronic states. The slab's runs have no spin.", "slab": "The slab was cut from the bulk crystal, with 7 atomic layers, and Ta outermost on both sides. The lowest 3 are held at the bulk's places. Its cell has 48 Ta, 48 N and 12 H, and one adsorbate on one side, which is 1.12 per nm².", "search": "The learned potential PET-MAD with D3 and another learned potential proposed poses from 208 starts and 48 further moves. DFT took a few steps in 9 trials, and went on to relax 3. The search was for the whole molecule, and didn't look for its reactions, whose products may lie much lower. Starts were put in contact, so a barrier may lie between the gas and a structure here.", "known_errors": "This sort of face wasn't checked against measurements. On others r²SCAN+rVV10 mostly bound small adsorbates too strongly, with mean errors of 23% for atoms, radicals and CO on bare metals, 31% for other molecules there and 41% on bare conducting compounds. Against the RPA on its own structures, on Cu, Ru, Mo and TiN, r²SCAN+rVV10 bound molecules more strongly by 0.42 eV on average (44%, in 38 cases), and atoms and radicals by 0.45 eV (12%, in 17). rev-vdW-DF2 did so by 21% and 13%. In 70 random cases, two searches that were at least as thorough as this one differed by over 0.05 eV in five (by up to 1.2 eV, or about 50%), and in a sixth only one of them found a minimum with the molecule whole. So a lower structure is missed in a few per cent or more. In 25 cases, 1.3 to 2 times the area moved the energy by 0.02 eV on average (1%), and 0.19 at most. On ten metallic faces two more held layers moved CO's and O's energies by 0.06 eV on average (2%), and by 0.13 at most.", "notes": ["θ-TaN has the structure of WC, and isn't the usual hexagonal phase, ε. Barrier films are mostly cubic or amorphous. The full, ordered layer is an idealised ending.", "The energies count from a single molecule, but its vapour can be largely dimers or larger clusters, from which it would bind less strongly."], "adsorption_energy_eV": {"r²SCAN+rVV10": -2.06, "rev-vdW-DF2": -1.8, "vdW-DF2": -1.43}, "agreement": "The 3 functionals agree on the sign. They span 0.63 eV, or 31% of r²SCAN+rVV10's value.", "the_same_from_half_of_Al2Cl6_eV": {"r²SCAN+rVV10": -1.34, "rev-vdW-DF2": -1.17, "vdW-DF2": -0.94}, "in_r²SCAN+rVV10": {"geometry": {"about": "A bond here is a distance within 0.4 Å of the sum of two covalent radii, or 0.3 Å with H.", "binding": "Its Al is bonded to 1 N of the surface. It accepts 6 hydrogen bonds. Within the slab 1 N–H bond opened and 1 N–H bond formed.", "bonds_to_the_surface": {"adsorbate Al (which had bonds to 3 Cl) to surface N (which had bonds to 1 H and 3 Ta)": {"ang": [1.85], "bond_index_ICOBI": [0.68]}}, "hydrogen_bonds_ang": [{"surface N–H···Cl": 2.33}, {"surface N–H···Cl": 2.34}, {"surface N–H···Cl": 2.34}, {"surface N–H···Cl": 2.39}, {"surface N–H···Cl": 2.4}, {"surface N–H···Cl": 2.5}], "height_of_its_lowest_Al_over_the_outermost_N_ang": 1.9, "its_most_changed_bonds_free_and_adsorbed_ang": {"Al–Cl": [[2.066, 2.181], [2.066, 2.175], [2.066, 2.171]]}, "angles_free_and_adsorbed_deg": {"at its bonded Al": [[120.0, 120.0, 120.0], [103.9, 104.0, 105.1]]}, "largest_move_in_the_slab_but_for_H_ang": {"N": 0.24}, "shortest_distance_to_its_periodic_images_ang": 7.29}, "parts_of_the_energy_eV": {"straining_the_slab": 1.5, "straining_the_adsorbate": 1.48, "joining_the_two_in_those_shapes": -5.04}, "rVV10's_term_within_the_whole_eV": -0.48, "bader_charges_e": {"net_on_the_adsorbate's_atoms": 0.02, "at_its_closest_bonds_before_and_after": {"adsorbate Al (which had bonds to 3 Cl)": [2.44, 2.48], "surface N (which had bonds to 1 H and 3 Ta)": [-1.43, -1.8]}}, "dipole_of_the_free_adsorbate_debye": 0.0, "work_function_clean_and_covered_eV": [2.97, 5.5], "vibrations": {"about": "Harmonic and unscaled. The slab is fixed but for atoms bonded to the adsorbate (unless 6.5 or more times as heavy as their partner), so some modes are partly the slab's. The zero-point change is with all of it fixed. The adsorbed list has only modes with over 12% of their kinetic energy on the adsorbate, so it may lack the Al–N stretching against the surface, in which mostly the slab's lighter atom moves. Modes against the surface are rough, and those under 100 cm⁻¹ aren't listed.", "free_per_cm": [626, 624, 385, 200, 146, 145], "adsorbed_per_cm": [461, 453, 435, 251, 173, 172, 156, 143, 142], "change_of_zero_point_energy_on_adsorption_eV": 0.03}, "other_relaxed_structures": [{"binding": "Its Al is bonded to 1 N of the surface. It accepts 4 hydrogen bonds. Within the slab 1 Ta–H bond formed.", "closest_bonds": ["adsorbate Al (which had bonds to 3 Cl) to surface N (which had bonds to 1 H and 3 Ta), 1.91 Å"], "energy_from_the_same_zero_eV": -1.87}, {"binding": "Its Al is bonded to 2 N of the surface. It accepts 5 hydrogen bonds.", "closest_bonds": ["adsorbate Al (which had bonds to 3 Cl) to surface N (which had bonds to 1 H and 3 Ta), 2.10 Å", "adsorbate Al (which had bonds to 3 Cl) to surface N (which had bonds to 1 H and 3 Ta), 2.17 Å"], "energy_from_the_same_zero_eV": -1.59}], "structure": {"about": "In Å, from the slab's nearest atom, with z along the outward normal.", "cell_ang": [[10.15, 0.0, 0.0], [-5.075, 8.79, 0.0], [0.0, 0.0, 32.0]], "adsorbate": ["Al 0.03 -0.04 1.85", "Cl 0.98 -1.78 2.74", "Cl 1.08 1.65 2.75", "Cl -1.95 0.05 2.74"], "nearest_atoms_of_the_slab": ["N 0.00 0.00 0.00", "H 0.06 -2.93 0.93", "H -2.62 1.37 0.94", "H 2.56 1.48 0.94", "H 2.53 -1.51 0.93", "H -2.58 -1.40 0.94", "H 0.73 3.10 0.75", "H -0.81 2.79 0.85", "N -0.11 3.01 0.14", "N 2.56 1.49 -0.07", "N 0.00 -2.94 -0.08", "N -2.56 1.49 -0.07", "N 2.56 -1.46 -0.08", "N -2.56 -1.46 -0.07", "H 2.48 -4.30 0.95", "Ta 1.66 0.03 -1.27", "Ta -0.85 -1.45 -1.27", "Ta -0.83 1.46 -1.28", "H -5.05 0.02 0.94", "H 2.61 4.44 0.95"]}}, "as_the_other_functionals_relaxed_it": {"rev-vdW-DF2": {"lattice_longer_by_percent": 0.3, "binding": "Its Al is bonded to 1 N of the surface. It accepts 6 hydrogen bonds. Within the slab 1 N–H bond opened and 1 Ta–H and 1 N–H bonds formed.", "bond_from_its_Al_to_N_ang": 1.86}, "vdW-DF2": {"lattice_longer_by_percent": 2.7, "bond_from_its_Al_to_N_ang": 1.89}}, "orbital_levels_from_the_vacuum_eV": {"about": "An empty level within 1.2 eV of the vacuum is left out.", "r²SCAN+rVV10": {"free_adsorbate": {"highest_filled": -8.32, "lowest_empty": -1.8}}}, "runs_below": "They are those on the slab with its adsorbate, and any that ran out of memory. The references' had like inputs, and are left out with their warnings. The first steps were stopped after six on purpose, which the DFT code can call a failure.", "run_times": ["relaxations with a learned potential, and not DFT (112 atoms): 17 s on one shared H100.", "search for poses with the learned potential PET-MAD-S 1.6.0 and D3 (112 atoms): 847 s on 16 vCPUs (AMD EPYC).", "r²SCAN+rVV10 first steps from several poses in the DFT code, 3 runs (112 atoms): 337 to 1,354 s each on 8 vCPUs (AMD EPYC).", "r²SCAN+rVV10 relaxation, 2 runs (112 atoms): 176 to 243 s each on 8 vCPUs (AMD EPYC).", "r²SCAN+rVV10 forces at displaced structures, for vibrations, in the DFT code (112 atoms): 4,909 s on 8 vCPUs (AMD EPYC).", "run in the DFT code that needed more memory, 2 runs: 1,282 to 1,385 s each on 8 vCPUs (AMD EPYC).", "r²SCAN+rVV10 single point (112 atoms): 833 s on 16 vCPUs (AMD EPYC).", "r²SCAN+rVV10 single point, 2 runs (112 atoms): 1,113 to 1,403 s each on 8 vCPUs (AMD EPYC, Intel Xeon).", "rev-vdW-DF2 relaxation (112 atoms): 509 s on 8 vCPUs (AMD EPYC).", "rev-vdW-DF2 single point (112 atoms): 177 s on 8 vCPUs (AMD EPYC).", "vdW-DF2 relaxation (112 atoms): 517 s on 8 vCPUs (AMD EPYC).", "vdW-DF2 single point (112 atoms): 213 s on 8 vCPUs (AMD EPYC)."]}